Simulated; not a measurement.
{"formula": "InGa3As4", "space_group": "P-43m", "property": "point defect", "of": {"defect": "Si on Ga's site"}, "method": {"name": "r²SCAN+rVV10 supercell at one k-point, searched from several starting structures in PBEsol, corrected for its size, and set against HSE06's band edges", "program": "VASP 6.6.1, with our DFT code for the band edges and the permittivity, and pydefect 0.10.1 for the correction", "known_error": "Twenty donors' levels were 0.15 eV from measured ones on average, but the seven deeper than 0.1 eV were 0.4 off and the worst 1.4; formation energies were 0.5 eV off for Schottky and Frenkel pairs, nearly all in halides, and a like calculation of neutral oxygen vacancies was 0.8 eV off."}, "notes": ["Charges from +1 to −3 were calculated, in a supercell of 48 atoms whose images lie 10.0 Å apart. There, at one mean-value k-point, away from Γ, VASP relaxed 14 defect structures with PBEsol, and then, with r²SCAN+rVV10, the best at each charge that the defect held. A relaxation stops, often at its first step in the second functional, once it is predicted to gain under 4 meV more in the first or 8 meV in the second, and that gain is counted. One that runs out of steps may have up to 50 meV left. The size correction (after Kumagai and Oba) uses a static permittivity of 14.3.", "A DX centre isn't ruled out, since the search has missed that deep state of charge −1 in other such donors. Only the nearest neighbours are listed, so longer bonds may be left out."], "caution": "Some of these results are doubtful; see the notes after them.", "structure": {"cell": {"a": 5.757}, "sites": [["In", "1a", 0, 0, 0], ["Ga", "3c", 0, 0.5, 0.5], ["As", "4e", 0.2596, 0.2596, 0.2596]], "relaxed_in": "r²SCAN+rVV10", "starting_structure": "an ordered model of a disordered alloy, made by putting other elements into a structure from the Materials Project or the Crystallography Open Database and relaxing it with the learned potential PET-OMat"}, "values": {"host_band_gap_eV": 1.0, "stable_charges": [1, 0], "further_charges_may_be_stable": true, "transition_levels": [{"charges": "+1/0", "above_valence_band_eV": 0.99, "below_conduction_band_eV": 0.01, "kind": "shallow donor"}], "formation_energy_with_fermi_level_at_valence_band_top_eV": {"+1": -0.27, "0": 0.73}, "formation_energy_with_fermi_level_in_mid_gap_eV": 0.23, "growth_for_these_energies": {"favours_the_defect": "most", "chemical_potentials_from_elements_at_0_K_eV": {"Si": 0.0, "Ga": -0.66}, "in_equilibrium_with": ["the phases into which the crystal would decompose, in its place", "solid InAs from the Materials Project", "solid SiAs (structure by analogy)"]}}, "ground_state": {"method": "r²SCAN+rVV10", "program": "our DFT code", "energy_above_hull_meV_per_atom": 20, "magnetic_order": "none"}, "notes_on_the_results": {"notes": ["Aligned by the mean electrostatic potential, HSE06's valence-band top lies 0.15 eV below r²SCAN+rVV10's, and its conduction-band bottom 0.24 eV above r²SCAN+rVV10's, whose gap is 0.61 eV with the supercell's settings. Unless it is said below, a deep level stays put while those edges move, so its depth changes by that edge's shift.", "The level (+1/0) is shallow: no deeper state of its electron was found by a search that began in PBEsol, and a hydrogen-like model with a calculated band mass of 0.068 free-electron masses binds it by under 0.01 eV.", "At a charge of +1, it has 4 As at 2.40 Å, where Ga had 4 As at 2.46 Å.", "These energies put the crystal 20 meV per atom above its competing phases of other formulas, which is within the functional's error, so it is taken as level with them, which narrows the chemical potentials' range or fixes them.", "With the Fermi level at the valence-band top, the formation energy is 3.13 eV at a charge of −1 and 8.08 eV at −3. By these runs those charges are never stable, and in a larger cell the defect may not keep them.", "With the Fermi level less than 0.27 eV above the valence-band top its energy is below zero, so it would form until it had pushed the Fermi level back.", "The remaining notes are on the crystal's structure and ground state.", "At its size, the gap in r²SCAN+rVV10 is typically 20 to 40% too narrow, by our tests, and can be under half the real one."]}, "run_times": {"this_property": ["Our DFT code, r²SCAN single point, 2 runs (8 atoms): 5 s (54 k-points) and 7 s (256 k-points) on 4 vCPUs (AMD EPYC).", "Our DFT code, r²SCAN single point with band energies, 3 runs (8 atoms): from 5 s (128 k-points, bands at 2 k-points) to 11 s (128 k-points, bands at 48 k-points) on 4 vCPUs (AMD EPYC), summing to 21 s.", "Our DFT code, HSE06 single point with band energies (8 atoms, 5×5×5 k-mesh, bands at 1 k-point): 36 s on 16 vCPUs (AMD EPYC).", "Our DFT code, r²SCAN DFPT Γ-point phonons, permittivity and Born charges with their ground state (8 atoms, 256 k-points, 256-point k-mesh for the density and further k-points of its own for the field's response): 33 s on 16 vCPUs (AMD EPYC).", "pydefect, finite-size charge corrections, 14 runs: 2 to 3 s each on 4 vCPUs (AMD EPYC), summing to 35 s.", "Its runs, timed or not, include those on the perfect crystal, and any on an element, but not those behind its hull of competing phases."]}}